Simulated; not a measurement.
{"formula": "CsCrV2O7", "space_group": "P2/c", "property": "effective masses", "method": {"name": "r²SCAN+U without spin–orbit coupling or phonons, as the bare bands' conductivity masses, averaged over each edge's carriers at 300 K", "program": "The DFT code and BoltzTraP2 26.3.1"}, "notes": ["A carrier's mass is the harmonic mean over directions.", "The distance to the next band is the least at one k-point, among the states within 0.1 eV of the edge.", "A density-of-states mass is that of one band with both spins which would hold as many carriers.", "The moments are held in their order, which a real crystal may have lost at 300 K. Another order, even of nearly the same energy, can halve or double a heavy mass.", "Values are capped at 50 mₑ. A heavier mass is only rough, and the interpolation's noise can make it far too light.", "These masses can depend strongly on the U, and with the same U two codes differed by a quarter in one of our tests. Real carriers in such a crystal may hop as small polarons, which are left out.", "Coordinates of k are in the reciprocal axes of the conventional cell.", "The remaining notes are on the crystal's structure and ground state.", "In our tests on oxides, the gap in r²SCAN with a U missed measured ones by 0.5 eV on average, and was about as often too wide as too narrow.", "r²SCAN+U can choose the wrong magnetic order, or give one to a crystal that really has none."], "caution": "Some of these results are doubtful; see the notes after them.", "values": {"electron_mass_mₑ": 7.6, "electron_masses_by_direction_mₑ": {"along b": 4.3, "along c": 6.2, "normal to the bc plane": "over 50"}, "electron_density_of_states_mass_mₑ": 8.9, "effective_density_of_conduction_states_at_300_K_per_cm3": 6.7e+20, "conduction_bottom_at": "zone-boundary point k = (0.5, 0.5, 0)", "distance_to_the_next_conduction_band_of_its_spin_eV": 0.0, "distance_to_the_conduction_bottom_of_the_other_spin_eV": 0.0, "hole_mass_mₑ": 13, "hole_masses_by_direction_mₑ": {"along c": 8.2, "along b": 9.7, "normal to the bc plane": "over 50"}, "hole_density_of_states_mass_mₑ": 15, "effective_density_of_valence_states_at_300_K_per_cm3": 1.4e+21, "valence_top_at": "zone-boundary point k = (0.5, 0.5, −0.5)", "distance_to_the_next_valence_band_of_its_spin_eV": 0.0, "distance_to_the_valence_top_of_the_other_spin_eV": 1.08}, "structure": {"cell": {"a": 8.85, "b": 4.892, "c": 6.888, "beta": 100.51}, "sites": [["Cs", "2e", 0, 0.3826, 0.25], ["Cr", "2b", 0.5, 0.5, 0], ["V", "4g", 0.3402, 0.0044, 0.1257], ["O", "2f", 0.5, 0.7145, 0.25], ["O", "4g", 0.172, 0.1192, 0.6258], ["O", "4g", 0.3083, 0.3208, 0.0244], ["O", "4g", 0.3951, 0.1588, 0.3897]], "relaxed_in": "r²SCAN+U (U = 1 eV on Cr and 1 eV on V)", "starting_structure": "a calculated one from the Materials Project"}, "ground_state": {"method": "r²SCAN+U", "program": "dft", "energy_above_hull_meV_per_atom": 14, "magnetic_order": "ferromagnetic", "kind_of_order_is_decided_in_this_method": false}, "notes_on_the_results": {"notes": ["Electrons, whose edge lies at the zone-boundary point k = (0.5, 0.5, 0): 4.32 mₑ along b, 6.21 along c and 410 normal to the bc plane, with a harmonic mean of 7.60. Their density-of-states mass, that of one band with both spins which would hold as many carriers as all their valleys do, is 8.90 mₑ. At the edge's own wavevector, the next band of its spin lies 0.42 eV higher. Among the states within 0.1 eV of the edge, that vertical distance falls to zero. The other spin's edge lies at about the same level.", "Holes, whose edge lies at the zone-boundary point k = (0.5, 0.5, −0.5): 8.25 mₑ along c, 9.67 along b and 750 normal to the bc plane, with a harmonic mean of 13.3. Their density-of-states mass, that of one band with both spins which would hold as many carriers as all their valleys do, is 14.7 mₑ. Two bands of one spin meet at the edge. The other spin's edge lies about 1.08 eV lower.", "The remaining notes are on the crystal's structure and ground state.", "The magnetic order is undecided, since the lowest states are too close to rank with confidence."], "on_the_method": {"known_error": "We have no test on magnets or on bands as narrow as its electrons' and holes', whose masses depend strongly on the functional and the U, and whose real carriers often hop as small polarons."}}, "run_times": {"this_property": ["r²SCAN+U single point with band energies, 7 runs (22 atoms, 192 k-points, spin-polarised): from 24 s (bands at 1 k-point) to 2.3 min (bands at 320 k-points) on 16 vCPUs (AMD EPYC), summing to 6.7 min.", "BoltzTraP2, band interpolation and Boltzmann transport (22 atoms, 12 bands, 589 irreducible k-points): 29 s on 4 vCPUs (AMD EPYC).", "Together these used 1.8 vCPU-hours."]}}